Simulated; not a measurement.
{"formula": "Ba3Mg4Ga4", "space_group": "Immm", "property": "magnetic ground state among collinear orders", "method": {"name": "r²SCAN", "program": "dft", "known_error": "On metals with no moment on V to Ni or in an f shell in our tests, it told rightly whether a magnet has a net moment or is an antiferromagnet in 4 of 7, gave moments to 7 of 18 that have no magnetic order, and made weak magnets' moments several times too large. Its competing phases and elements may have used any of our builds. Put on one zero, their energies agreed within 0.13 meV per atom in nine of ten, but about one magnetic run in fifty ended in another state."}, "notes": ["The moments are spins alone, and a site's is that within a sphere whose radius is about 0.4 of its atom's shortest bond.", "A label such as Ba1 counts that element's sites, in the structure's order.", "The polarisation is averaged over about 0.1 eV."], "caution": "Some of these results are doubtful; see the notes after them.", "structure": {"cell": {"a": 4.813, "b": 4.806, "c": 28.157}, "sites": [["Ba", "2a", 0, 0, 0], ["Ba", "4j", 0.5, 0, 0.1498], ["Mg", "4i", 0, 0, 0.25], ["Mg", "4j", 0.5, 0, 0.4017], ["Ga", "4i", 0, 0, 0.4549], ["Ga", "4j", 0.5, 0, 0.3037]], "relaxed_in": "r²SCAN", "starting_structure": "a calculated one from the Alexandria database"}, "values": {"magnetic_order": "ferromagnetic", "kind_of_order_is_decided_in_this_method": true, "net_moment_μB_per_formula_unit": 0.41, "magnetisation_T": 0.015, "site_moments_μB": {"Ba1": 0.04, "Ga1": [0.09, -0.09]}, "spin_polarisation_at_fermi_level_percent": 26, "list_of_orders": [{"order": "weak moments", "energy_meV_per_magnetic_atom": -12.0}, {"order": "no moments", "energy_meV_per_magnetic_atom": 0}]}, "ground_state": {"method": "r²SCAN", "program": "dft", "energy_above_hull_meV_per_atom": 59}, "notes_on_the_results": {"notes": ["By their coarse meshes of k-points, the list's energies can be several meV off.", "DFT often gives a metal weak moments that the real one lacks, so this one's may not be real.", "This is the lowest state found from seven collinear starts. The list's distances and energies, per magnetic atom, are from rougher runs with fewer k-points, on the structure relaxed from parallel spins. With the two compared states relaxed and with the full k-points, the best other state, which has no moments, lies 20 meV per magnetic atom higher. The atoms that count as magnetic here are half of the Ga.", "In its magnetic order, a distortion shifts atoms by up to 0.02 Å, which is averaged out in the structure that is given."]}}